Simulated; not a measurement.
{"formula": "CsAgS4", "space_group": "P2_12_12_1", "property": "electric field gradients and quadrupole couplings", "method": {"name": "r²SCAN+rVV10", "program": "dft", "known_error": "In our tests on 74 crystals, 83 quadrupole couplings of various elements lay typically 10% from the measured ones, and within 25% four times in five, though small ones can be far off."}, "notes": ["The gradients are for atoms at rest. Vzz is the tensor's principal value of largest size. A coupling is the size of eQVzz/h, for the isotope's tabulated quadrupole moment Q (Stone, IAEA, INDC(NDS)-0833, 2021). A site's number counts its element's sites in the structure's order.", "The remaining notes are on the crystal's structure and ground state.", "r²SCAN+rVV10 puts Cu's and Ag's filled d levels too high, so such a compound's gap is typically 0.6 to 1.1 eV too narrow, and can close."], "caution": "Some of these results are doubtful; see the notes after them.", "values": {"sites": {"Cs": {"Vzz_1e21_V_per_m2": -5.04, "asymmetry": 0.76, "isotope": "133Cs", "quadrupole_coupling_size_MHz": 0.418, "highest_NQR_line_MHz": 0.084}, "Ag": {"Vzz_1e21_V_per_m2": -7.45, "asymmetry": 0.89}, "S1": {"Vzz_1e21_V_per_m2": -27.1, "asymmetry": 0.56, "Vzz_axis": "at 89° to its shortest bond (to S)", "isotope": "33S", "quadrupole_coupling_size_MHz": 45.5, "highest_NQR_line_MHz": 23.9}, "S2": {"Vzz_1e21_V_per_m2": -24.2, "asymmetry": 0.61, "Vzz_axis": "at 87° to its shortest bond (to S)", "isotope": "33S", "quadrupole_coupling_size_MHz": 40.7, "highest_NQR_line_MHz": 21.6}, "S3": {"Vzz_1e21_V_per_m2": 23.5, "asymmetry": 0.09, "Vzz_axis": "towards a neighbouring S", "isotope": "33S", "quadrupole_coupling_size_MHz": 39.4, "highest_NQR_line_MHz": 19.7}, "S4": {"Vzz_1e21_V_per_m2": 23.8, "asymmetry": 0.41, "Vzz_axis": "towards a neighbouring S", "isotope": "33S", "quadrupole_coupling_size_MHz": 40.0, "highest_NQR_line_MHz": 20.5}}}, "structure": {"cell": {"a": 5.545, "b": 8.704, "c": 13.391}, "sites": [["Cs", "4a", 0.1475, 0.0701, 0.3369], ["Ag", "4a", 0.0474, 0.1309, 0.0566], ["S", "4a", 0.0812, 0.5616, 0.9173], ["S", "4a", 0.1294, 0.3626, 0.8321], ["S", "4a", 0.111, 0.6982, 0.6131], ["S", "4a", 0.2279, 0.8742, 0.1011]], "relaxed_in": "r²SCAN+rVV10", "starting_structure": "a guess, made by putting other elements into another crystal's structure, and relaxing or resizing it with learned potentials"}, "ground_state": {"method": "r²SCAN+rVV10", "program": "dft", "energy_above_hull_meV_per_atom": 4, "magnetic_order": "none"}, "notes_on_the_results": {"notes": ["By Löwdin's projections, S1's p orbital along the axis of Vzz holds 1.82 electrons, and the two across it 1.14 each on average; S2's p orbital along the axis of Vzz holds 1.80 electrons, and the two across it 1.16 each on average; S4's p orbital along the axis of Vzz holds 1.06 electrons, and the two across it 1.73 each on average. These counts move charge from anions to cations, so they compare only between sites with like neighbours, and to about 0.03 electron. In our tests such counts followed large changes of a gradient, but not always those of about 10%.", "Where the asymmetry is near 1, Vzz's sign and axis say little."]}, "run_times": {"this_property": ["r²SCAN+rVV10 single point with electric field gradients (24 atoms, 60 k-points): 24 s on 16 vCPUs (Intel Xeon).", "r²SCAN+rVV10 single point (24 atoms, 60 k-points): 32 s on 16 vCPUs (Intel Xeon).", "Together these used 15 vCPU-minutes."]}}